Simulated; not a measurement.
{"formula": "CsTmCdTe3", "space_group": "Cmcm", "property": "electric field gradients and quadrupole couplings", "method": {"name": "r²SCAN+rVV10", "program": "our DFT code", "known_error": "In our tests on 74 crystals, 83 quadrupole couplings of various elements lay typically 10% from the measured ones, and within 25% four times in five, though small ones can be far off."}, "notes": ["The gradients are for atoms at rest. Vzz is the tensor's principal value of largest size. A coupling is the size of eQVzz/h, for the isotope's tabulated quadrupole moment Q (Stone, IAEA, INDC(NDS)-0833, 2021). A site's number counts its element's sites in the structure's order.", "Spin–orbit coupling is left out, which can move the gradients at and beside Te. In our tests it moved some heavy elements' by next to nothing, and Bi's in Bi₂Se₃ by over half.", "Any hyperfine field from the 4f moments of Tm is left out.", "The remaining notes are on the crystal's structure and ground state.", "Tm is calculated as trivalent, with its 4f electrons held in the core, so their moment and levels are left out. Its PAW file is pslibrary's, regenerated with an added f projector that was set by agreement with VASP.", "Tm's empty 4f level may really lie below the conduction band, and narrow the gap.", "The gap in r²SCAN+rVV10 is typically 20 to 30% too narrow, by our tests.", "With spin–orbit coupling a gap in r²SCAN+rVV10 is usually too narrow, so it needn't be nearer the real one than the gap without.", "The ground state's values with spin–orbit coupling are our DFT code's without it, plus the changes that VASP finds in r²SCAN, since our DFT code can't add it with our PAW files that hold 4f electrons in the core."], "caution": "Some of these results are doubtful; see the notes after them.", "values": {"sites": {"Cs": {"Vzz_1e21_V_per_m2": 3.66, "asymmetry": 0.2, "Vzz_axis": "along a", "isotope": "133Cs", "quadrupole_coupling_size_MHz": 0.304, "highest_NQR_line_MHz": 0.065}, "Tm": {"Vzz_1e21_V_per_m2": null}, "Cd": {"Vzz_1e21_V_per_m2": -4.99, "asymmetry": 0.46}, "Te1": {"Vzz_1e21_V_per_m2": -9.59, "asymmetry": 0.94}, "Te2": {"Vzz_1e21_V_per_m2": 22.4, "asymmetry": 0.19}}}, "structure": {"cell": {"a": 4.453, "b": 16.736, "c": 11.683}, "sites": [["Cs", "4c", 0, 0.2509, 0.25], ["Tm", "4a", 0, 0, 0], ["Cd", "4c", 0, 0.5418, 0.25], ["Te", "4c", 0, 0.9363, 0.25], ["Te", "8f", 0, 0.3766, 0.5427]], "relaxed_in": "r²SCAN+rVV10", "starting_structure": "a measured one from the Crystallography Open Database"}, "ground_state": {"method": "r²SCAN+rVV10", "program": "our DFT code", "energy_above_hull_meV_per_atom": 0, "magnetic_order_without_4f_moments": "none"}, "notes_on_the_results": {"notes": ["In 10²¹ V/m², Vzz comes out as +8.52 (asymmetry 0.10) at Tm. That isn't given as a value, since the 4f electrons are frozen as a round shell, which leaves out their own gradient.", "Where the asymmetry is near 1, Vzz's sign and axis say little.", "The remaining notes are on the crystal's structure and ground state.", "The ground state's band edges weren't searched for again with spin–orbit coupling, so its gap with that may be too wide."]}, "run_times": {"this_property": ["Our DFT code, r²SCAN+rVV10 single point with electric field gradients (12 atoms, 120 k-points): 47 s on 4 vCPUs (AMD EPYC)."]}}